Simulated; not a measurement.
{"formula": "Y4Rh7Ge6", "space_group": "Im-3m", "property": "relaxed structure and formation energy", "method": {"name": "r²SCAN", "program": "dft", "known_error": "On alloys and other crystals with few anions or none in our tests, it missed measured formation enthalpies by 0.05 eV per atom and volumes by 1.5% on average. Its competing phases and elements may have used any of our builds. Put on one zero, their energies agreed within 0.13 meV per atom in nine of ten, but about one magnetic run in fifty ended in another state."}, "notes": ["A learned potential took the relaxation's first steps, and DFT finished it. No distortion of lower symmetry was looked for, except any that an order of spins or orbitals brings, so the crystal may be unstable against one.", "The hull is built from a list of measured and predicted phases of these elements, in the same method. Most of those were relaxed by a learned potential and then loosely by DFT, which in a few left the potential's cell as it was.", "In our tests the cohesive energies of 22 transition metals missed by 0.4 eV per atom on average, and a compound carries its elements' errors in proportion.", "The states at the Fermi level are averaged over about 0.1 eV.", "A label such as Rh1 counts that element's sites, in the structure's order.", "The formation energy is relative to hcp Y (ferromagnetic in r²SCAN, unlike the real metal; the moments lower that metal by about 40 meV per Y atom), fcc Rh and diamond Ge.", "Our list of phases has no other structure of this formula, so none was compared."], "values": {"formation_energy_eV_per_atom": -1.001, "energy_above_hull_meV_per_atom": 0, "cohesive_energy_eV_per_atom": 5.58, "band_gap_eV": 0.0, "states_at_fermi_level_per_eV_per_atom": 0.51, "unenhanced_sommerfeld_coefficient_mJ_per_K2_per_mol_of_atoms": 1.21, "density_g_per_cm3": 8.6, "volume_Å3_per_atom": 17.17, "magnetic_order": "none", "dimensions_of_bonding": 3, "is_polar": false, "nearest_neighbours_Å": {"Rh–Ge": 2.56, "Y–Rh": 2.95}, "neighbours": {"Y": "6 Rh at 2.95 Å and 6 Ge at 3.02 Å [distorted cuboctahedron]", "Rh1": "6 Ge at 2.70 Å [octahedron]", "Rh2": "4 Ge at 2.56 Å, 4 Y at 2.95 Å and 4 Rh at 2.95 Å", "Ge": "5 Rh (4 at 2.56 and 1 at 2.70 Å), 1 Ge at 2.95 Å and 4 Y at 3.02 Å"}, "lowest_mixture_of_other_formulas": [{"formula": "YRh2Ge2", "space_group": "I4/mmm", "share_of_atoms": 0.49, "formation_energy_eV_per_atom": -0.955, "structure_is_from": "the Materials Project"}, {"formula": "Y3Rh7Ge4", "space_group": "C2/m", "share_of_atoms": 0.275, "formation_energy_eV_per_atom": -0.919, "structure_is_from": "Alexandria"}, {"formula": "YRhGe", "space_group": "Pnma", "share_of_atoms": 0.235, "formation_energy_eV_per_atom": -1.051, "structure_is_from": "the Materials Project"}], "energy_above_that_mixture_meV_per_atom": -33}, "structure": {"cell": {"a": 8.357}, "sites": [["Y", "8c", 0.25, 0.25, 0.25], ["Rh", "2a", 0, 0, 0], ["Rh", "12d", 0.25, 0, 0.5], ["Ge", "12e", 0.3233, 0, 0]], "relaxed_in": "r²SCAN", "before_relaxation": {"source": "a calculated one from the Open Quantum Materials Database", "space_group": "Im-3m", "cell": {"a": 8.41}, "sites": [["Y", "8c", 0.25, 0.25, 0.25], ["Rh", "2a", 0, 0, 0], ["Rh", "12d", 0.25, 0, 0.5], ["Ge", "12e", 0.321, 0, 0]]}}, "notes_on_the_results": {"notes": ["The relaxed crystal is itself among the listed phases, one built by analogy with a form of Dy₄Rh₇Ge₆.", "No lower state came from starting with parallel spins."]}, "run_times": {"relaxation_and_ground_state": ["The learned potential PET-MAD, first guess at the structure, which DFT may not use (17 atoms): 13 s on 4 vCPUs (AMD EPYC).", "r²SCAN single point, 5 runs (17 atoms): from 9 s (5×5×5 k-mesh, light settings) to 19 s (7×7×7 k-mesh) on 4 vCPUs (AMD EPYC), summing to 73 s.", "r²SCAN relaxation (17 atoms, 5×5×5 k-mesh, 4 steps): 7 s on 16 vCPUs (AMD EPYC).", "r²SCAN single point with band energies (17 atoms, 6×6×6 k-mesh, bands at 47 k-points): 11 s on 16 vCPUs (AMD EPYC).", "Together these used 11 vCPU-minutes."]}}